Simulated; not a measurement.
{"formula": "MgGeSb2", "space_group": "I-42d", "property": "surface energy and band edges", "of": {"face": "(0 0 1)", "termination": "half a plane of Sb, with MgGe at 1.51 Å beneath it as cut"}, "method": {"name": "r²SCAN+rVV10 on a slab, with HSE06 for the band edges that are marked so", "program": "dft", "known_error": "In our tests on ten faces, ionisation energies were on average 0.4 eV off in HSE06 and 0.8 in r²SCAN, and up to 1.1 and 1.7 too low (MgO), and seven faces' affinities 0.3 and 0.4 eV off on average, and up to 0.9 and 1.2; the surface energy is untested."}, "notes": ["The band edges are the crystal's own, and leave out the face's states in the gap.", "The cut leaves half of one plane on each side, and a face that ends in a whole plane can have very different values.", "The cut breaks 4.9 Ge–Sb (2.64 Å) and 4.9 Mg–Sb (2.81 Å) bonds per nm², for the two new faces together.", "The slab is bare and stoichiometric. A learned potential (PET-OMat) chose its cut and starting positions, from which r²SCAN+rVV10 relaxed it, with its middle held. A reconstruction may have been missed.", "The remaining notes are on the crystal's structure and ground state.", "Without spin–orbit coupling, a narrow gap in r²SCAN+rVV10 of a compound of Sb, Te, Hg or Tl can be too wide as well as too narrow.", "With spin–orbit coupling a gap in r²SCAN+rVV10 is usually too narrow, so it needn't be nearer the real one than the gap without."], "caution": "Some of these results are doubtful; see the notes after them.", "structure": {"cell": {"a": 6.41, "c": 12.089}, "sites": [["Mg", "4a", 0, 0, 0], ["Ge", "4b", 0, 0, 0.5], ["Sb", "8d", 0.2717, 0.25, 0.125]], "relaxed_in": "r²SCAN+rVV10", "starting_structure": "a calculated one from the Alexandria database", "slab": {"atoms": 64, "thickness_A": 24.2, "surface_cell": {"a": 6.41, "b": 12.82, "gamma": 90.0}}}, "values": {"surface_energy_J_per_m2": 0.69, "ionisation_energy_eV": 4.87, "electron_affinity_eV": 4.13, "ionisation_energy_hse06_eV": 5.01, "electron_affinity_hse06_eV": 4.01, "gap_at_face_eV": 0.51, "empty_surface_states_below_conduction_bottom_eV": 0.24, "tensile_surface_stress_averaged_over_directions_N_per_m": 0.8, "outer_atoms_move_out_from_slab_middle_A": {"Sb": 0.15}}, "ground_state": {"method": "r²SCAN+rVV10", "program": "dft", "energy_above_hull_meV_per_atom": 94, "magnetic_order": "none"}, "notes_on_the_results": {"notes": ["Relaxing forms new Sb–Sb bonds of 2.89 Å.", "It moves Ge atoms by up to 1.4 Å, so the values are of a face that has rearranged, and may no longer end as it was cut.", "The values leave out spin–orbit coupling, which takes the crystal's gap from 0.75 to 0.59 eV, and can move both band edges.", "Another cut of this face, which the learned potential puts about as low or lower, wasn't calculated to the end or failed a check."]}, "run_times": {"this_property": ["The learned potential PET-OMat, first guess at the structure, which DFT may not use (8 atoms): 10 s on 4 vCPUs (AMD EPYC).", "The learned potential PET-OMat, screening and relaxations of candidate slabs, 4 runs (at most 128 atoms): from 61 s (1 face) to 8.1 min (13 faces) on 16 vCPUs (AMD EPYC), summing to 12 min.", "r²SCAN+rVV10 single point, 29 runs: from 9 s (24 atoms, 9 k-points, cell with vacuum) to 3.4 min (64 atoms, 40 k-points, cell with vacuum) on 16 vCPUs (AMD EPYC), summing to 28 min.", "r²SCAN+rVV10 single point, 4 runs: from 16 s (8 atoms, 128 k-points) to 33 s (16 atoms, 90 k-points) on 4 vCPUs (AMD EPYC), summing to 91 s.", "r²SCAN+rVV10 relaxation in a fixed cell, 11 runs (cell with vacuum): from 23 s (24 atoms, 9 k-points, 6 steps) to 2.6 min (24 atoms, 30 k-points, 13 steps) on 16 vCPUs (AMD EPYC), summing to 16 min.", "r²SCAN+rVV10 single point with band energies, 4 runs (cell with vacuum): from 66 s (40 atoms, 16 k-points, bands at 20 k-points) to 3.0 min (64 atoms, 12 k-points, bands at 17 k-points) on 16 vCPUs (AMD EPYC), summing to 8.6 min.", "r²SCAN+rVV10 single point with band energies (8 atoms, 75 k-points, bands at 1 k-point): 7 s on 4 vCPUs (AMD EPYC).", "HSE06 single point with band energies (8 atoms, 75 k-points, bands at 3 k-points): 30 s on 16 vCPUs (AMD EPYC).", "HSE06 single point, 4 runs (cell with vacuum): from 87 s (24 atoms, 9 k-points) to 6.0 min (48 atoms, 6 k-points) on 16 vCPUs (AMD EPYC), summing to 14 min.", "Together these used 21 vCPU-hours.", "These runs were for 7 cuts of its faces together."]}}